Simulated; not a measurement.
{"title": "On SnF₄(001), TiCl₄ hands one Cl to one Sn atom that has 1 already, and leaves with one of the surface's halogen atoms", "sort": "barrier of a ligand exchange", "process": "A model of a step in thermal atomic layer etching. Materials and reagents are varied systematically, so this pair needn't be a known or workable etch.", "equation": "F* + TiCl₄ → Cl* + TiFCl₃", "notation": "A star marks what is bound to the surface. Each gas is the one written molecule, though some would condense or form dimers, as those of Al and Ga do strongly.", "surface": "SnF₄(001). The reacting atom is one of the top Sn atoms, chosen for its low coordination. Before any exchange it has 6 F as neighbours, of which 2 F are terminal. Only paths that hand the ligand to that atom were searched. It already carries 1 Cl in place of as many of the surface's F, in the lowest form that a search with the potential and DFT's relaxations found.", "series": [{"series": "On fluorides and fluorinated surfaces, TiCl₄ hands one Cl to a metal atom that has 1 already, and leaves with one of the surface's halogen atoms", "what_changes": "the surface", "here": "SnF₄(001)"}, {"series": "On SnF₄(001), a reagent hands one Cl to one Sn atom that has 1 already, and leaves with one of the surface's halogen atoms", "what_changes": "the reagent", "here": "TiCl₄"}, {"series": "On SnF₄(001), TiCl₄ hands one Cl after another to one Sn atom", "what_changes": "the number that the atom has already", "here": 1}], "method": {"slab": "The slab was cut from the crystal, at r²SCAN+rVV10's lattice, as a stoichiometric and nonpolar one whose ending the learned potential PET-MAD chose. Both its sides were relaxed in r²SCAN+rVV10 before its lowest atoms were held. For this record DFT relaxed all but the 40 held atoms of the slab's 150 (Sn₃₀ClF₁₁₉), in a periodic cell of 12.84 by 12.84 Å at 90° (1.65 nm²) that is 30 Å high.", "dft": "Plane-wave PAW DFT, with a cutoff of 570 eV (around which the plane waves fade out), the Γ point alone, Gaussian smearing of 0.02 eV and a dipole correction. Each gas is one molecule in a box, at the same cutoff. Structures were converged on r²SCAN+rVV10's own forces, to 0.03 eV/Å unless a doubt says otherwise, by our optimiser, in which a learned potential only chooses the next point. Each energy is then a single point with a search for lower electronic states, magnetic ones included. The values in HSE06-D3(BJ), rev-vdW-DF2, RPBE and ωB97M-V are such single points on r²SCAN+rVV10's structures, and not those methods' own minima or saddles. RPBE has no dispersion term, so can put a state that dispersion binds, as it does a large adsorbed molecule, far too high.", "search": "Paths were searched with the potential PET-MAD (PET-MAD-S 1.6, learned from r²SCAN without spin), with D3(BJ) added. From 64 choices of reacting atoms it relaxed 224 poses with the bonds half made, tried to climb from 26 of them to saddles, and drove the bonds from 20 other starts, and found 22 paths, repeats included. 2 of the lowest paths were then tried in DFT. The record gives one that runs downhill from the gas if there is one, and otherwise the lowest, preferring those without side reactions. Each saddle has a negative curvature in DFT, and was followed down on both sides. A lower path, or another reaction altogether, may exist. Any barrier between the gas and the path's start wasn't searched for in DFT. Where a path's products lie above its saddle, it was ranked mostly by their energy in the potential. The potential also searched for deeper bound states, from about 30 starts in which the ligand had already passed. By the potential, none was deep enough for its rise to the products to exceed the path's largest.", "zero_point_terms": "They are harmonic, from the vibrations of 18 atoms at and around the reacting bonds, with all the others held.", "warnings": "The optimiser's points go through the program's interface for dynamics, which can warn of a trajectory's energy whenever the search jumps to an unrelated structure. A real change of electronic state at a given structure shows against its single point, and is then listed as a doubt."}, "known_errors": ["This sort missed our check against the temperatures at which chlorosilanes begin to exchange Cl for F on fluoride powders, which tests only an order. Over 14 cases, the path's highest point over the free reagent in r²SCAN+rVV10 put 16 of 22 like pairs (73%) in the measured order, where the mark was 75% and chance gives 50%. No other reagent or sort of surface was tested. Si(CH₃)₄, which doesn't react, lay above SiCl₄ on 5 of the 5 fluorides that have both values, where the mark was 5 of 6. No single step's measured barrier was found.", "A search with twice the effort and another seed led DFT to a highest saddle or a product over 0.1 eV lower in 8 of 28 repeated cases (by up to 1.19 eV), and to another sort of outcome in 3. On bare oxides alone, it found a lower one in 4 of 7. A finer k-mesh changed 14 cases' energies by 0.003 eV on average (0.4% of their mean size), and by at most 0.01.", "Molecules and crystals passed our check of the changes between like cases, against measured or tabulated enthalpies, which include the vibrations that these energies lack. r²SCAN+rVV10's mean errors, with their shares of the enthalpies' mean size, were 0.17 eV (5%) for 19 sublimations of halides, 0.10 eV (9%) for 13 gaseous dimers and adducts, 0.31 eV (33%) for 9 gas reactions that each exchange two to four F for Cl (half of it from InF₃ alone) and 0.33 eV (35%) for 4 reactions that form gaseous acetylacetonates. In the first two groups its values mostly lie above the enthalpies. On r²SCAN+rVV10's structures the four shares were 4, 8, 50 and 52% in HSE06-D3(BJ); 11, 10, 39 and 46% in rev-vdW-DF2; 43, 42, 41 and 53% in RPBE; 4, 5, 35 and 24% in ωB97M-V.", "Energies are electronic ones, extrapolated to no smearing, with no zero-point, thermal or entropy terms and no spin–orbit coupling. They hold for this slab and coverage, and the slab's size wasn't varied for this case."], "doubts": ["Some of these results are doubtful; see the notes after them."], "reacting_bonds": {"site_and_mechanism": "Ti goes to a terminal F that isn't bonded to that Sn atom", "bonds_to_form": ["Cl155–Sn13", "Ti151–F93"], "bonds_to_break": ["Ti151–Cl155"], "bonds_free_to_break_or_stay": ["F93–Sn16"]}, "outcome": "One saddle was found on the path. The step's largest rise is from the path's start to the products apart.", "values": [{"quantity": "barrier", "definition": "The energy of the saddle less that of the path's start.", "eV": {"r²SCAN+rVV10": 0.71, "HSE06-D3(BJ)": 0.79, "rev-vdW-DF2": 0.39, "RPBE": 0.38, "ωB97M-V": 0.71}, "agreement": "The slab's 4 methods with dispersion span 0.40 eV, or 56% of r²SCAN+rVV10's value.", "zero_point_term_to_add_eV": {"r²SCAN+rVV10": 0.02}}, {"quantity": "saddle's energy from the gas", "definition": "The energy of the saddle less that of the reactants apart. It's negative where the saddle lies below the gas's level.", "eV": {"r²SCAN+rVV10": 0.29, "HSE06-D3(BJ)": 0.39, "rev-vdW-DF2": 0.14, "RPBE": 0.96, "ωB97M-V": 0.29}, "agreement": "The slab's 4 methods with dispersion agree on the sign, and span 0.25 eV, or 86% of r²SCAN+rVV10's value. RPBE, without dispersion, has the same sign as r²SCAN+rVV10.", "zero_point_term_to_add_eV": {"r²SCAN+rVV10": 0.03}}, {"quantity": "reverse barrier", "definition": "The energy of the saddle less that of the path's end.", "eV": {"r²SCAN+rVV10": 0.08, "HSE06-D3(BJ)": 0.11, "rev-vdW-DF2": 0.1, "RPBE": 0.19, "ωB97M-V": 0.08}, "agreement": "The slab's 4 methods with dispersion span 0.03 eV.", "zero_point_term_to_add_eV": {"r²SCAN+rVV10": 0.0}}, {"quantity": "largest rise", "definition": "Each method's own largest rise from one state to a later one, between the reactants and the products, among the states that it calculated. In r²SCAN+rVV10 it's from the path's start to the products apart.", "eV": {"r²SCAN+rVV10": 1.86, "HSE06-D3(BJ)": 1.86, "rev-vdW-DF2": 1.17, "RPBE": 0.96, "ωB97M-V": 1.82}, "agreement": "The slab's 4 methods with dispersion span 0.69 eV, or 37% of r²SCAN+rVV10's value.", "zero_point_term_to_add_eV": {"r²SCAN+rVV10": -0.01}}, {"quantity": "adsorption energy", "definition": "The energy of the path's start less that of the reactants apart. It's negative where the gas binds, before it reacts. Only places near the reacting sites were searched.", "eV": {"r²SCAN+rVV10": -0.42, "HSE06-D3(BJ)": -0.39, "rev-vdW-DF2": -0.24, "RPBE": 0.58, "ωB97M-V": -0.42}, "agreement": "The slab's 4 methods with dispersion agree on the sign, and span 0.18 eV, or 43% of r²SCAN+rVV10's value. RPBE, without dispersion, has the opposite sign to r²SCAN+rVV10.", "zero_point_term_to_add_eV": {"r²SCAN+rVV10": 0.02}}, {"quantity": "reaction energy", "definition": "The energy of the products apart less that of the reactants apart. It's negative where the step releases energy. The surface after was relaxed from this path's end, and may not be in its lowest form.", "eV": {"r²SCAN+rVV10": 1.44, "HSE06-D3(BJ)": 1.47, "rev-vdW-DF2": 0.92, "RPBE": 0.76, "ωB97M-V": 1.4}, "agreement": "The slab's 4 methods with dispersion agree on the sign, and span 0.55 eV, or 38% of r²SCAN+rVV10's value. RPBE, without dispersion, has the same sign as r²SCAN+rVV10.", "zero_point_term_to_add_eV": {"r²SCAN+rVV10": 0.01}}, {"quantity": "reaction energy before anything leaves", "definition": "The energy of the path's end less that of the reactants apart.", "eV": {"r²SCAN+rVV10": 0.21, "HSE06-D3(BJ)": 0.29, "rev-vdW-DF2": 0.04, "RPBE": 0.76, "ωB97M-V": 0.2}, "agreement": "The slab's 4 methods with dispersion agree on the sign, and span 0.25 eV, or 119% of r²SCAN+rVV10's value. RPBE, without dispersion, has the same sign as r²SCAN+rVV10.", "zero_point_term_to_add_eV": {"r²SCAN+rVV10": 0.03}}, {"quantity": "desorption energy of what leaves", "definition": "The energy of the products apart less that of the path's end. It includes the surface's relaxation afterwards, and no barrier to it was searched for.", "eV": {"r²SCAN+rVV10": 1.23, "HSE06-D3(BJ)": 1.18, "rev-vdW-DF2": 0.88, "RPBE": 0.0, "ωB97M-V": 1.19}, "agreement": "The slab's 4 methods with dispersion agree on the sign, and span 0.35 eV, or 28% of r²SCAN+rVV10's value.", "zero_point_term_to_add_eV": {"r²SCAN+rVV10": -0.02}}, {"quantity": "reaction energy once the surface has settled", "definition": "The same equation's energy, with the surface after in the lowest form that a separate search found for the ligand on that atom. It was relaxed by DFT, at a cutoff of 570 eV throughout, and no path to it was calculated. This record's doubts don't cover that form. In that form, 1 Cl lies under the surface, and no way there was calculated. So that state's energy isn't that of binding on top.", "eV": {"r²SCAN+rVV10": 0.28, "rev-vdW-DF2": 0.11, "RPBE": 0.16, "HSE06-D3(BJ)": 0.11, "ωB97M-V": 0.15}, "agreement": "The slab's 4 methods with dispersion agree on the sign, and span 0.17 eV, or 61% of r²SCAN+rVV10's value. RPBE, without dispersion, has the same sign as r²SCAN+rVV10."}], "rate_constants": {"about": "log₁₀ of rates in s⁻¹ over one saddle at one site, by harmonic transition-state theory. Each takes its method's energies, and r²SCAN+rVV10's quantum vibrations of the atoms that the zero-point terms cover, with those under 50 cm⁻¹ raised to that. The spread is that of the methods with dispersion. It isn't the whole error, since tunnelling, other paths, anharmonic motion and the other atoms' entropy are left out. None is given where a barrier is too low for the theory, or from a molecule that the method binds by under 3kT. They haven't been checked against measurements, and aren't rates of growth or etching.", "tables": [{"of": "From the gas over the saddle. It's for a free site and an ideal gas at 1 Torr, and holds while adsorbed molecules mostly desorb again. None is given where they would mostly fill the site. The products lie above this saddle, so the whole step can be far slower.", "rates": [{"celsius": 150, "log10_per_second": {"r²SCAN+rVV10": -4.8, "HSE06-D3(BJ)": -6.1, "rev-vdW-DF2": -3.1, "RPBE": -12.8, "ωB97M-V": -4.9}, "spread_in_decades": 3.0}, {"celsius": 250, "log10_per_second": {"r²SCAN+rVV10": -4.0, "HSE06-D3(BJ)": -5.0, "rev-vdW-DF2": -2.6, "RPBE": -10.5, "ωB97M-V": -4.0}, "spread_in_decades": 2.4}, {"celsius": 350, "log10_per_second": {"r²SCAN+rVV10": -3.4, "HSE06-D3(BJ)": -4.3, "rev-vdW-DF2": -2.3, "RPBE": -8.8, "ωB97M-V": -3.4}, "spread_in_decades": 2.0}]}, {"of": "From the path's start over the saddle. The molecule can desorb instead, so this doesn't rank gases by how readily they react. The products lie above this saddle, so the whole step can be far slower.", "rates": [{"celsius": 150, "log10_per_second": {"r²SCAN+rVV10": 2.4, "HSE06-D3(BJ)": 1.5, "rev-vdW-DF2": 6.3, "RPBE": null, "ωB97M-V": 2.4}, "spread_in_decades": 4.8}, {"celsius": 250, "log10_per_second": {"r²SCAN+rVV10": 4.0, "HSE06-D3(BJ)": 3.3, "rev-vdW-DF2": 7.1, "RPBE": null, "ωB97M-V": 4.0}, "spread_in_decades": 3.8}, {"celsius": 350, "log10_per_second": {"r²SCAN+rVV10": 5.1, "HSE06-D3(BJ)": 4.5, "rev-vdW-DF2": 7.7, "RPBE": null, "ωB97M-V": 5.1}, "spread_in_decades": 3.2}]}, {"of": "Backwards from the path's end over the saddle. The molecule can desorb instead, so this doesn't rank gases by how readily they react.", "rates": [{"celsius": 150, "log10_per_second": {"r²SCAN+rVV10": 10.9, "HSE06-D3(BJ)": 10.5, "rev-vdW-DF2": 10.6, "RPBE": null, "ωB97M-V": 10.8}, "spread_in_decades": 0.4}, {"celsius": 250, "log10_per_second": {"r²SCAN+rVV10": 11.0, "HSE06-D3(BJ)": 10.7, "rev-vdW-DF2": 10.8, "RPBE": null, "ωB97M-V": 11.0}, "spread_in_decades": 0.3}, {"celsius": 350, "log10_per_second": {"r²SCAN+rVV10": 11.1, "HSE06-D3(BJ)": 10.9, "rev-vdW-DF2": 11.0, "RPBE": null, "ωB97M-V": 11.1}, "spread_in_decades": 0.2}]}]}, "notes": ["The potential also found a route to the products apart with no saddle, whose top it puts at +1.4 eV, so the gas may be able to leave without crossing this one."], "states": {"about": "All of these are r²SCAN+rVV10's, unless a key names another method. An atom's number is its place in the cell, and a bonded neighbour is any atom within about 1.3 times the sum of the covalent radii, which at a saddle can be a mere contact. Energies count from the surface before the step, with any arriving gas far away. An imaginary wavenumber is from DFT's curvature along a direction that the optimiser's model gave, so its size is a lower limit. A slab's gap and edges are those of the whole thin slab at its k-points, surface states and underside included, so they aren't the material's own. Where a molecule has no bound empty level, its LUMO is a state of its box. The dipole is the whole cell's, and is positive where its positive end is on top.", "in_order": [{"state": "the surface before the step", "is": "a minimum", "lengths_Å": {"F93–Sn16": 1.87}, "bonded_neighbours_Å": {"Sn13": "F79 1.89, F116 2.05, F78 2.05, F82 2.05, F91 2.05, Cl150 2.27", "Sn16": "F93 1.87, F94 1.89, F91 2.02, F103 2.03, F92 2.03, F128 2.03", "F93": "Sn16 1.87"}, "bader_charges_e": {"Sn13": 2.7, "Sn16": 2.87, "F93": -0.67}, "gap_eV": {"r²SCAN+rVV10": 3.21, "HSE06-D3(BJ)": 4.21}, "band_edges_from_the_vacuum_eV": {"r²SCAN+rVV10": {"highest_filled": -9.85, "lowest_empty": -6.64}, "HSE06-D3(BJ)": {"highest_filled": -10.59, "lowest_empty": -6.39}}, "dipole_e_Å": 0.19}, {"state": "the arriving gas", "is": "a molecule of TiCl₄", "lengths_Å": {"Ti151–Cl155": 2.17}, "bonded_neighbours_Å": {"Ti151": "Cl152 2.17, Cl155 2.17, Cl154 2.17, Cl153 2.17", "Cl155": "Ti151 2.17"}, "bader_charges_e": {"Ti151": 2.03, "Cl155": -0.51}, "homo_lumo_gap_eV": {"r²SCAN+rVV10": 4.07, "HSE06-D3(BJ)": 5.11}}, {"state": "the path's start", "is": "a minimum", "energy_eV": -0.42, "lengths_Å": {"Cl155–Sn13": 4.28, "Ti151–F93": 3.02, "Ti151–Cl155": 2.19, "F93–Sn16": 1.88}, "bonded_neighbours_Å": {"Sn13": "F79 1.89, F78 2.04, F116 2.05, F82 2.05, F91 2.05, Cl150 2.27", "Sn16": "F93 1.88, F94 1.89, F91 2.03, F103 2.03, F128 2.03, F92 2.04", "F93": "Sn16 1.88", "Ti151": "Cl153 2.16, Cl152 2.17, Cl154 2.19, Cl155 2.19", "Cl155": "Ti151 2.19"}, "bader_charges_e": {"Sn13": 2.7, "Sn16": 2.87, "F93": -0.69, "Ti151": 2.04, "Cl155": -0.52, "sum over the atoms from the gas": 0.05}, "gap_eV": {"r²SCAN+rVV10": 2.16, "HSE06-D3(BJ)": 3.01}, "dipole_e_Å": 0.31}, {"state": "the saddle", "is": "a saddle", "energy_eV": 0.29, "lengths_Å": {"Cl155–Sn13": 2.54, "Ti151–F93": 1.92, "Ti151–Cl155": 3.8, "F93–Sn16": 2.07}, "angles_deg": {"Ti151–Cl155–Sn13": 124, "Cl155–Ti151–F93": 56, "Sn16–F93–Ti151": 162}, "imaginary_wavenumber_per_cm": 35, "bonded_neighbours_Å": {"Sn13": "F79 1.89, F78 2.09, F82 2.12, F116 2.16, F91 2.36, Cl150 2.28, Cl155 2.54", "Sn16": "F94 1.89, F91 1.95, F103 2.01, F128 2.01, F92 2.02, F93 2.07", "F93": "Ti151 1.92, Sn16 2.07", "Ti151": "F93 1.92, Cl154 2.14, Cl152 2.15, Cl153 2.15", "Cl155": "Sn13 2.54, Sn4 2.56"}, "bader_charges_e": {"Sn13": 2.59, "Sn16": 2.88, "F93": -0.73, "Ti151": 2.11, "Cl155": -0.57}, "gap_eV": {"r²SCAN+rVV10": 2.95, "HSE06-D3(BJ)": 3.93}, "dipole_e_Å": 0.93, "other_bonds_since_the_reactants": "Sn4–Cl155 formed"}, {"state": "the path's end", "is": "a minimum", "energy_eV": 0.21, "lengths_Å": {"Cl155–Sn13": 2.55, "Ti151–F93": 1.88, "Ti151–Cl155": 4.53, "F93–Sn16": 2.1}, "bonded_neighbours_Å": {"Sn13": "F79 1.89, F78 2.10, F82 2.11, F116 2.17, F91 2.36, Cl150 2.29, Cl155 2.55", "Sn16": "F94 1.88, F91 1.94, F128 2.01, F103 2.01, F92 2.01, F93 2.10", "F93": "Ti151 1.88, Sn16 2.10", "Ti151": "F93 1.88, Cl154 2.14, Cl152 2.14, Cl153 2.15", "Cl155": "Sn13 2.55, Sn4 2.57"}, "bader_charges_e": {"Sn13": 2.59, "Sn16": 2.88, "F93": -0.71, "Ti151": 2.1, "Cl155": -0.56}, "gap_eV": {"r²SCAN+rVV10": 2.92, "HSE06-D3(BJ)": 3.9}, "dipole_e_Å": 1.05, "other_bonds_since_the_reactants": "Sn4–Cl155 formed"}, {"state": "the surface after the step", "is": "a minimum", "lengths_Å": {"Cl155–Sn13": 2.52}, "bonded_neighbours_Å": {"Sn13": "F79 1.89, F78 2.07, F82 2.09, F116 2.19, Cl150 2.27, Cl155 2.52", "Sn16": "F94 1.87, F91 1.90, F103 1.99, F128 2.00, F92 2.01", "Cl155": "Sn13 2.52, Sn4 2.56"}, "bader_charges_e": {"Sn13": 2.56, "Sn16": 2.83, "Cl155": -0.53}, "gap_eV": {"r²SCAN+rVV10": 2.76, "HSE06-D3(BJ)": 3.75}, "band_edges_from_the_vacuum_eV": {"r²SCAN+rVV10": {"highest_filled": -9.43, "lowest_empty": -6.66}, "HSE06-D3(BJ)": {"highest_filled": -10.15, "lowest_empty": -6.4}}, "dipole_e_Å": 0.25, "other_bonds_since_the_reactants": "Sn4–Cl155 formed, and Sn13–F91 parted"}, {"state": "the leaving gas", "is": "a molecule of TiCl₃F", "lengths_Å": {"Ti151–F93": 1.74}, "bonded_neighbours_Å": {"F93": "Ti151 1.74", "Ti151": "F93 1.74, Cl152 2.18, Cl153 2.18, Cl154 2.18"}, "bader_charges_e": {"F93": -0.59, "Ti151": 2.13}, "homo_lumo_gap_eV": {"r²SCAN+rVV10": 4.17, "HSE06-D3(BJ)": 5.21}}]}, "structures": {"about": "Positions in Å of the reacting groups and the atoms that hold them, with the vacuum along +z. The minima and saddles are r²SCAN+rVV10's. The slab is periodic in its plane, so two bonded atoms may be printed a cell apart.", "the path's start": "Sn4 10.27 -1.28 15.56; Sn13 6.41 0.02 15.63; Sn16 5.14 -3.85 15.58; F78 7.08 1.94 15.44; F79 6.45 -0.06 13.74; F82 8.35 -0.65 15.65; F91 5.79 -1.94 15.64; F92 7.07 -4.50 15.69; F93 4.98 -3.81 17.45; F94 5.19 -3.87 13.69; F103 4.50 -5.78 15.60; F116 4.46 0.62 15.45; F128 3.21 -3.21 15.51; Cl150 6.29 0.25 17.89; Ti151 6.95 -4.58 19.62; Cl152 5.20 -3.97 20.75; Cl153 8.46 -5.17 21.05; Cl154 6.45 -6.35 18.43; Cl155 7.73 -2.83 18.54", "the saddle": "Sn4 10.12 -1.22 15.90; Sn13 6.63 0.03 15.96; Sn16 5.07 -3.79 15.35; F78 6.85 2.06 15.56; F79 6.71 -0.24 14.09; F82 8.72 0.37 16.01; F91 5.28 -1.90 15.78; F92 6.95 -4.55 15.30; F93 5.50 -4.07 17.36; F94 5.03 -3.81 13.46; F103 4.50 -5.70 15.56; F116 4.60 0.63 15.52; F128 3.13 -3.41 15.72; Cl150 6.09 0.46 18.14; Ti151 6.31 -4.71 18.98; Cl152 4.57 -4.41 20.22; Cl153 7.83 -3.56 19.99; Cl154 6.66 -6.82 19.10; Cl155 7.86 -2.07 16.73", "the path's end": "Sn4 10.11 -1.22 15.92; Sn13 6.64 0.02 16.01; Sn16 5.06 -3.78 15.30; F78 6.86 2.07 15.61; F79 6.73 -0.25 14.14; F82 8.72 0.38 16.05; F91 5.31 -1.92 15.77; F92 6.91 -4.54 15.51; F93 5.08 -4.05 17.37; F94 5.08 -3.83 13.41; F103 4.48 -5.70 15.47; F116 4.61 0.62 15.53; F128 3.12 -3.38 15.59; Cl150 6.05 0.49 18.17; Ti151 5.06 -4.84 19.07; Cl152 3.04 -5.30 19.61; Cl153 5.85 -3.35 20.41; Cl154 6.33 -6.56 19.13; Cl155 7.86 -2.05 16.85"}, "notes_on_the_results": {"doubts": ["At the saddle none of the step's own bonds is clearly forming or breaking: each is either well beyond a bond's length or little changed by the unstable mode, in which Cl152 moves most. So it's either a very loose saddle or that of another motion on the way, such as a group's turning. Values that rest on it are this path's, and a better path may lie lower.", "This path leaves the surface 1.16 eV above its lowest form, so its reaction energy, and any rise to its products, overstate what the exchange has to cost."]}, "run_times": ["search for low forms with the learned potential PET-MAD and D3(BJ), 5 runs (145 to 150 atoms): 1,744 to 8,498 s each on 16 vCPUs (AMD EPYC).", "r²SCAN+rVV10 relaxation, with the learned potential PET-MAD choosing the steps, 11 runs (150 to 155 atoms): 50 to 340 s each on 16 vCPUs (AMD EPYC, Intel Xeon).", "r²SCAN+rVV10 single point, with a search for lower electronic states, 14 runs (150 to 155 atoms): 76 to 448 s each on 16 vCPUs (AMD EPYC, Intel Xeon, Intel Xeon 6975P-C).", "search for a molecule's low forms with the learned potential OrbMol-v2, 2 runs (5 atoms): 14 to 16 s each on 8 vCPUs (AMD EPYC).", "search for the step's paths with the learned potential PET-MAD and D3(BJ) (155 atoms): 7,789 s on 16 vCPUs (AMD EPYC).", "r²SCAN+rVV10 relaxation of a molecule in the DFT code, with the learned potential PET-MAD choosing the steps, 3 runs (5 atoms): 20 to 86 s each on 8 vCPUs (AMD EPYC, Intel Xeon).", "r²SCAN+rVV10 single point of a molecule in the DFT code, with a search for lower electronic states, 5 runs (5 atoms): 30 to 113 s each on 8 vCPUs (AMD EPYC, Intel Xeon).", "r²SCAN+rVV10 search for saddles and their ends in the DFT code, with the learned potential PET-MAD choosing the steps (155 atoms): 2,563 s on 16 vCPUs (Intel Xeon).", "rev-vdW-DF2 single point of a molecule in the DFT code, with a search for lower electronic states, 4 runs (5 atoms): 15 to 27 s each on 8 vCPUs (AMD EPYC).", "RPBE single point of a molecule in the DFT code, with a search for lower electronic states, 4 runs (5 atoms): 8 to 14 s each on 8 vCPUs (AMD EPYC).", "HSE06-D3(BJ) single point of a molecule in the DFT code, with a search for lower electronic states, 2 runs (5 atoms): 21 to 23 s each on 8 vCPUs (AMD EPYC).", "ωB97M-V single point of a molecule in the DFT code, with a search for lower electronic states, 2 runs (5 atoms): 53 to 58 s each on 8 vCPUs (AMD EPYC).", "rev-vdW-DF2 single point, with a search for lower electronic states, 4 runs (150 atoms): 56 to 117 s each on 16 vCPUs (AMD EPYC, Intel Xeon).", "RPBE single point, with a search for lower electronic states, 4 runs (150 atoms): 42 to 65 s each on 16 vCPUs (AMD EPYC, Intel Xeon 6975P-C).", "HSE06-D3(BJ) single point, with a search for lower electronic states (150 atoms): 20 s on one H100.", "ωB97M-V single point, with a search for lower electronic states (150 atoms): 58 s on one H100.", "rev-vdW-DF2 single points on 4 structures in the DFT code, with a search for lower electronic states (155 atoms): 353 s on 16 vCPUs (Intel Xeon).", "RPBE single points on 4 structures in the DFT code, with a search for lower electronic states (155 atoms): 389 s on 16 vCPUs (Intel Xeon).", "HSE06-D3(BJ) single points on 4 structures in the DFT code, with a search for lower electronic states (155 atoms): 72 s on one H100.", "ωB97M-V single points on 4 structures in the DFT code, with a search for lower electronic states (155 atoms): 160 s on one H100.", "r²SCAN+rVV10 force constants by finite differences in the DFT code, 5 runs (150 to 155 atoms): 1,259 to 2,605 s each on 16 vCPUs (Intel Xeon).", "r²SCAN+rVV10 force constants by finite differences in the DFT code, 2 runs (5 atoms): 84 to 97 s each on 8 vCPUs (AMD EPYC).", "search for bound states with the learned potential PET-MAD and D3(BJ) (155 atoms): 323 s on 16 vCPUs (Intel Xeon).", "search for low forms with the learned potential PET-MAD and D3(BJ) (150 atoms): 3,029 s on 32 vCPUs (AMD EPYC).", "HSE06-D3(BJ) single point, with a search for lower electronic states, 2 runs (150 atoms): 19 s each on one H200.", "ωB97M-V single point, with a search for lower electronic states, 2 runs (150 atoms): 39 to 40 s each on one H200.", "HSE06-D3(BJ) single point, with a search for lower electronic states (150 atoms): 755 s on 16 vCPUs (Intel Xeon).", "ωB97M-V single point, with a search for lower electronic states (150 atoms): 2,712 s on 16 vCPUs (AMD EPYC).", "r²SCAN+rVV10 relaxation of a molecule in the DFT code, with the learned potential OrbMol-v2 choosing the steps, 2 runs (5 atoms): 15 to 17 s each on 16 vCPUs (AMD EPYC).", "HSE06-D3(BJ) single point of a molecule in the DFT code, with a search for lower electronic states (5 atoms): 10 s on one H100.", "ωB97M-V single point of a molecule in the DFT code, with a search for lower electronic states, 2 runs (5 atoms): 13 to 16 s each on one H200.", "HSE06-D3(BJ) single point of a molecule in the DFT code, with a search for lower electronic states (5 atoms): 14 s on one H200."]}